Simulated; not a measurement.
{"formula": "Sc2NiRh", "space_group": "P4/mmm", "property": "relaxed structure and formation energy", "method": {"name": "r²SCAN", "program": "dft", "known_error": "On alloys and other crystals with few anions or none in our tests, it missed measured formation enthalpies by 0.05 eV per atom and volumes by 1.5% on average. Its competing phases and elements may have used any of our builds. Put on one zero, their energies agreed within 0.13 meV per atom in nine of ten, but about one magnetic run in fifty ended in another state."}, "notes": ["A learned potential took the relaxation's first steps, and DFT finished it. No distortion of lower symmetry was looked for, except any that an order of spins or orbitals brings, so the crystal may be unstable against one.", "The hull is built from a list of measured and predicted phases of these elements, in the same method. Most of those were relaxed by a learned potential and then loosely by DFT, which in a few left the potential's cell as it was.", "In our tests the cohesive energies of 22 transition metals missed by 0.4 eV per atom on average, and a compound carries its elements' errors in proportion.", "The states at the Fermi level are averaged over about 0.1 eV.", "The formation energy is relative to hcp Sc (ferromagnetic in r²SCAN, unlike the real metal; the moments lower that metal by about 40 meV per Sc atom), ferromagnetic fcc Ni and fcc Rh."], "structure": {"cell": {"a": 4.519, "c": 3.163}, "sites": [["Sc", "2e", 0, 0.5, 0.5], ["Ni", "1a", 0, 0, 0], ["Rh", "1c", 0.5, 0.5, 0]], "relaxed_in": "r²SCAN", "before_relaxation": {"source": "a calculated one from the Alexandria database", "space_group": "P4/mmm", "cell": {"a": 4.575, "c": 3.155}, "sites": [["Sc", "2e", 0, 0.5, 0.5], ["Ni", "1a", 0, 0, 0], ["Rh", "1c", 0.5, 0.5, 0]]}}, "values": {"formation_energy_eV_per_atom": -0.751, "energy_above_hull_meV_per_atom": 19, "cohesive_energy_eV_per_atom": 5.29, "band_gap_eV": 0.0, "states_at_fermi_level_per_eV_per_atom": 0.54, "unenhanced_sommerfeld_coefficient_mJ_per_K2_per_mol_of_atoms": 1.27, "density_g_per_cm3": 6.47, "volume_Å3_per_atom": 16.15, "magnetic_order": "none", "dimensions_of_bonding": 3, "is_polar": false, "nearest_neighbours_Å": {"Sc–Ni": 2.76, "Sc–Rh": 2.76}, "neighbours": {"Sc": "4 Ni at 2.76 Å, 4 Rh at 2.76 Å and 6 Sc (2 at 3.16 and 4 at 3.20 Å)", "Ni": "8 Sc at 2.76 Å, 2 Ni at 3.16 Å and 4 Rh at 3.20 Å", "Rh": "8 Sc at 2.76 Å, 2 Rh at 3.16 Å and 4 Ni at 3.20 Å"}, "lowest_mixture_of_other_formulas": [{"formula": "ScNi", "space_group": "Pm-3m", "share_of_atoms": 0.5, "formation_energy_eV_per_atom": -0.466, "structure_is_from": "the Materials Project"}, {"formula": "ScRh", "space_group": "Pm-3m", "share_of_atoms": 0.5, "formation_energy_eV_per_atom": -1.075, "structure_is_from": "the Materials Project"}], "energy_above_that_mixture_meV_per_atom": 19}, "notes_on_the_results": {"notes": ["Another structure of this formula, one from the Materials Project in space group Fm-3m, lies 1 meV per atom above the crystal, which counts as a tie, and has nearly the same volume.", "No lower state came from starting with parallel or opposed spins."]}, "run_times": {"relaxation_and_ground_state": ["The learned potential PET-OMat, first guess at the structure, which DFT may not use (4 atoms): 14 s on 4 vCPUs (AMD EPYC).", "r²SCAN single point, 10 runs: from 6 s (4 atoms, 504 k-points, spin-polarised, light settings) to 24 s (8 atoms, 256 k-points, spin-polarised, light settings) on 4 vCPUs, summing to 1.9 min.", "r²SCAN relaxation (4 atoms, 512 k-points, 6 steps): 17 s on 4 vCPUs (Intel Xeon).", "r²SCAN relaxation (4 atoms, 3,328 k-points, 6 steps): 15 s on 16 vCPUs (Intel Xeon).", "r²SCAN single point with band energies (4 atoms, 648 k-points, bands at 312 k-points): 13 s on 4 vCPUs (Intel Xeon).", "Together these used 15 vCPU-minutes."]}}